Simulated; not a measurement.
{"material": "amorphous SiO₂/largely crystalline HfO₂ with an oxide layer of 50% Al and 50% Ra", "family": "dipole layers between amorphous silica and largely crystalline hafnia", "design": {"dopant": "Ra", "codopant": "Al", "share": 50}, "added_cations_1e14_per_cm2": {"Al": 3.63, "Ra": 3.63}, "method": "Learned potentials made this structure. NEP89 quenched the two films, and PET-MAD relaxed them, and then, with every mass set to 25 u, melted the middle of the stack at 5000 K, held it at 3200 K for 4.5 ps, cooled it to 1400 K in 9 ps and then to 100 K, and relaxed it. r²SCAN at 500 eV (PAW, Γ point, dipole correction) then relaxed it for up to 12 steps, towards 0.12 eV/Å. Atoms tagged 0 stayed where the potentials put them, and those tagged 2 moved as one body. The undoped stacks' and crystalline oxides' values were calculated beforehand in the DFT code, with the same PAW files. A threshold shift is the vacuum step of a blank, which is the same stack with a layer of HfO₂, less this stack's.", "check_against_measurements": "This method missed its check: for six elements, differences between mean shifts were 0.32 V off, where 0.25 was allowed and predicting no change gives 0.44. That supports a large change's direction, and not its size. The other quantities are unchecked. Measured with Al alone, in other stacks: +40 mV for each 10¹⁴/cm² (Suarez-Segovia et al., IEEE Electron Device Letters), and +0.12 V for 0.56 nm of its oxide (Zheng et al., IEEE Transactions on Electron Devices, 2022). No measured shift was compared for Ra.", "limits": "There is no silicon channel, gate metal or fixed charge, and the layer was put at the interface by hand. The potentials have no explicit long-range electrostatics. PET-MAD's energies favour large dipoles more than r²SCAN's do, so it probably exaggerates differences between layers. The slab's free faces can set its gap. The melt's height is fixed by an assumed volume for each oxide, which the added thickness mostly repeats.", "note": "This is one small glass. Its step scatters from glass to glass by 0.6 to 1.2 V, depending on the layer, so only the mean of many is a prediction. A state's shares are as the DFT code divides it among the atoms, and another division would give other shares.", "zero_of_the_shifts": "The blank only adds HfO₂ to HfO₂, which should shift nothing, yet its vacuum step lies 0.26 ± 0.05 V from that of the stack with no layer, for an unknown cause. So the zero of these shifts is unsure by about that much, and those from the blank were mostly more negative than the measured ones.", "threshold_shift_of_all_cells_V": {"mean": -0.494, "standard_error": 0.077, "cells": 127, "mean_from_the_stack_with_no_layer": -0.227}, "r2SCAN": {"vacuum_step_hafnia_less_silica_eV": -1.652, "slab_gap_eV": 3.987, "highest_filled_state_shares": {"O": 0.94, "Si": 0.04, "Hf": 0.0, "Ra": 0.02, "Al": 0.0}, "lowest_empty_state_shares": {"O": 0.4, "Si": 0.0, "Hf": 0.6, "Ra": 0.0, "Al": 0.0}, "threshold_shift_V": 0.008, "largest_force_left_eV_per_angstrom": 0.073, "dopants": {"Al": {"effective_coordination_number": 3.97, "oxygen_bond_angstrom": 1.761, "share_of_its_oxygens_on_Si": 0.07, "share_of_its_oxygens_on_Hf": 0.93}, "Ra": {"effective_coordination_number": 6.22, "oxygen_bond_angstrom": 2.805, "share_of_its_oxygens_on_Si": 0.5, "share_of_its_oxygens_on_Hf": 0.55}}, "Si_O_Si_bridges": 44, "oxygens_on_one_Si": 8, "O_O_bonds": 0}, "structure_from_the_learned_potentials": {"cell_angstrom": [10.5, 10.5, 29.0], "elements": "O O O O O O Si Si Si O O O Si O Si Si Si Si O O O O O Si O O O Si O O Si O O O Si O O O Si O O Si O O O O O Si Si O Si O O O O O Si O O Si O Si O Si Si Si O O Si O O O O Hf Hf O Hf Hf O O Hf O O O Hf O O O O O O O Hf O Hf O O O O O Hf Hf O O O Hf Hf Hf O Hf O Hf O O O Hf O Hf O O O O O Hf O O O O O Hf O O Hf O Hf O O O Hf O O Hf Hf O Ra O O O Ra O Ra Al O O Al Ra O O Al O Al O", "tags": "110011000000110100011000011101011011011011000001000010111000010101010111122221121222212121222121212221222112111121121212212111122212111111112212111111111111111111", "positions_angstrom": [[9.582, 6.88, 12.582], [3.257, 5.346, 10.427], [2.245, 6.961, 5.837], [9.739, 0.756, 5.05], [1.034, 0.966, 11.206], [7.232, 10.247, 9.747], [4.377, 3.445, 6.618], [8.325, 4.834, 6.398], [2.793, 5.748, 6.765], [3.972, 4.904, 5.986], [1.731, 2.239, 8.688], [9.006, 8.667, 5.378], [6.213, 1.509, 14.966], [3.895, 4.427, 18.268], [6.05, 4.673, 8.626], [10.166, 0.257, 10.553], [5.438, 9.182, 6.454], [8.047, 7.608, 6.175], [8.058, 1.578, 6.821], [1.174, 3.619, 10.812], [3.362, 3.206, 12.142], [2.16, 9.079, 7.587], [0.265, 2.458, 6.627], [9.608, 6.411, 8.409], [4.755, 3.789, 8.178], [6.902, 3.879, 9.759], [8.092, 7.949, 10.658], [7.607, 9.41, 11.058], [3.973, 8.956, 5.779], [5.924, 3.596, 12.207], [6.451, 1.424, 6.699], [8.527, 3.142, 11.894], [1.783, 5.38, 12.593], [10.213, 9.863, 7.257], [8.673, 6.597, 11.289], [9.896, 1.6, 9.648], [1.187, 9.284, 5.18], [5.589, 6.08, 9.265], [4.674, 3.242, 13.124], [9.506, 5.06, 7.511], [9.543, 6.033, 9.987], [2.448, 4.419, 11.517], [5.422, 9.258, 8.098], [1.712, 4.614, 7.237], [3.032, 2.526, 6.504], [6.487, 8.022, 6.048], [5.645, 2.652, 5.986], [4.053, 6.482, 9.553], [9.346, 2.083, 5.961], [3.34, 6.514, 8.078], [2.411, 8.58, 6.052], [6.914, 4.845, 7.245], [7.208, 1.213, 18.73], [8.411, 7.38, 7.784], [0.326, 9.469, 9.725], [6.229, 9.166, 11.907], [0.887, 2.218, 10.071], [0.404, 7.352, 8.181], [8.251, 6.157, 5.462], [1.647, 2.975, 7.259], [6.047, 0.08, 5.895], [4.64, 9.187, 11.396], [5.942, 1.275, 8.232], [7.274, 3.938, 11.359], [10.173, 9.781, 5.636], [5.763, 10.459, 9.111], [8.738, 3.546, 5.477], [4.653, 10.416, 10.294], [0.667, 8.96, 8.201], [4.344, 4.252, 14.325], [4.108, 7.844, 10.482], [4.95, 1.809, 13.922], [10.35, 2.493, 15.402], [2.092, 4.408, 22.418], [9.089, 4.402, 22.424], [0.34, 0.266, 22.126], [0.345, 6.991, 23.519], [7.222, 8.069, 19.848], [0.296, 1.417, 18.083], [7.343, 5.517, 22.139], [9.196, 0.214, 18.577], [7.343, 0.268, 22.133], [5.594, 5.847, 23.95], [0.324, 2.988, 21.935], [3.841, 1.738, 23.519], [8.819, 6.812, 19.53], [2.09, 0.598, 23.936], [2.204, 5.356, 16.068], [5.588, 3.036, 23.903], [2.015, 7.203, 19.417], [2.1, 8.291, 23.882], [3.859, 8.24, 21.93], [0.336, 1.739, 23.518], [3.976, 7.154, 17.781], [3.85, 6.993, 23.518], [2.011, 4.189, 20.354], [9.096, 8.288, 23.896], [8.982, 9.352, 20.266], [2.096, 5.851, 23.942], [2.083, 3.038, 23.885], [5.595, 9.653, 22.414], [0.113, 7.933, 19.692], [9.092, 0.593, 23.944], [3.844, 0.268, 22.124], [5.6, 8.289, 23.894], [7.488, 2.873, 19.854], [3.66, 4.129, 16.171], [5.594, 4.402, 22.426], [5.608, 5.184, 16.646], [3.748, 3.203, 19.859], [4.511, 1.412, 19.154], [5.734, 0.024, 18.121], [5.586, 0.593, 23.941], [2.317, 9.572, 20.316], [7.555, 3.977, 18.168], [7.339, 1.739, 23.526], [5.666, 3.852, 20.295], [9.091, 9.652, 22.416], [1.645, 8.232, 15.833], [9.098, 5.846, 23.948], [3.849, 2.989, 21.937], [10.499, 10.103, 14.254], [3.847, 5.515, 22.134], [9.255, 0.906, 14.861], [6.878, 2.901, 15.503], [5.668, 6.746, 19.561], [9.158, 4.19, 20.188], [9.082, 3.036, 23.901], [7.337, 2.986, 21.94], [2.093, 9.657, 22.41], [7.378, 0.717, 14.19], [0.341, 5.514, 22.133], [3.804, 8.133, 19.683], [0.303, 3.902, 18.03], [0.42, 2.8, 19.827], [9.233, 1.659, 20.076], [7.198, 9.074, 18.122], [2.508, 2.518, 16.433], [2.038, 6.958, 17.192], [5.564, 9.385, 20.206], [0.339, 8.239, 21.933], [7.347, 6.993, 23.525], [9.281, 5.206, 18.259], [7.349, 8.237, 21.935], [9.453, 8.1, 15.762], [3.607, 9.314, 12.595], [8.834, 0.141, 16.569], [9.002, 10.195, 11.543], [1.446, 7.866, 11.941], [3.765, 9.679, 18.249], [2.662, 10.474, 14.887], [7.118, 4.325, 16.468], [2.159, 1.773, 19.844], [8.543, 5.375, 16.332], [5.036, 5.807, 18.193], [9.995, 4.392, 13.519], [5.543, 0.666, 16.214], [0.118, 6.662, 17.817], [3.029, 0.372, 19.37], [7.517, 5.548, 11.676], [0.793, 2.606, 16.873], [0.044, 9.217, 18.267]]}, "structure_after_r2SCAN": {"cell_angstrom": [10.5, 10.5, 29.0], "elements": "O O O O O O Si Si Si O O O Si O Si Si Si Si O O O O O Si O O O Si O O Si O O O Si O O O Si O O Si O O O O O Si Si O Si O O O O O Si O O Si O Si O Si Si Si O O Si O O O O Hf Hf O Hf Hf O O Hf O O O Hf O O O O O O O Hf O Hf O O O O O Hf Hf O O O Hf Hf Hf O Hf O Hf O O O Hf O Hf O O O O O Hf O O O O O Hf O O Hf O Hf O O O Hf O O Hf Hf O Ra O O O Ra O Ra Al O O Al Ra O O Al O Al O", "tags": "110011000000110100011000011101011011011011000001000010111000010101010111122221121222212121222121212221222112111121121212212111122212111111112212111111111111111111", "positions_angstrom": [[9.475, 7.001, 12.553], [3.141, 5.385, 10.36], [2.245, 6.961, 5.837], [9.739, 0.756, 5.05], [0.957, 1.009, 11.182], [7.223, 10.221, 9.703], [4.377, 3.445, 6.618], [8.325, 4.834, 6.398], [2.793, 5.748, 6.765], [3.972, 4.904, 5.986], [1.731, 2.239, 8.688], [9.006, 8.667, 5.378], [6.136, 1.347, 14.509], [3.852, 4.362, 17.817], [6.05, 4.673, 8.626], [10.143, 0.235, 10.503], [5.438, 9.182, 6.454], [8.047, 7.608, 6.175], [8.058, 1.578, 6.821], [1.008, 3.673, 10.705], [3.284, 3.116, 11.784], [2.16, 9.079, 7.587], [0.265, 2.458, 6.627], [9.608, 6.411, 8.409], [4.755, 3.789, 8.178], [7.035, 3.882, 9.652], [7.96, 7.866, 10.573], [7.572, 9.354, 10.998], [3.973, 8.956, 5.779], [5.875, 3.496, 11.907], [6.451, 1.424, 6.699], [8.481, 2.906, 11.891], [1.786, 5.291, 12.568], [10.213, 9.863, 7.257], [8.644, 6.584, 11.25], [9.856, 1.549, 9.554], [1.187, 9.284, 5.18], [5.557, 6.035, 9.326], [4.593, 3.109, 12.753], [9.506, 5.06, 7.511], [9.556, 6.04, 9.982], [2.343, 4.403, 11.389], [5.422, 9.258, 8.098], [1.712, 4.614, 7.237], [3.032, 2.526, 6.504], [6.487, 8.022, 6.048], [5.645, 2.652, 5.986], [4.018, 6.486, 9.558], [9.346, 2.083, 5.961], [3.34, 6.514, 8.078], [2.411, 8.58, 6.052], [6.914, 4.845, 7.245], [7.11, 1.113, 18.242], [8.411, 7.38, 7.784], [0.348, 9.454, 9.725], [6.204, 9.119, 11.854], [0.809, 2.226, 10.026], [0.404, 7.352, 8.181], [8.251, 6.157, 5.462], [1.647, 2.975, 7.259], [6.047, 0.08, 5.895], [4.626, 9.184, 11.348], [5.942, 1.275, 8.232], [7.333, 3.808, 11.267], [10.173, 9.781, 5.636], [5.75, 10.463, 9.102], [8.738, 3.546, 5.477], [4.644, 10.439, 10.276], [0.667, 8.96, 8.201], [4.278, 4.132, 13.942], [4.073, 7.857, 10.449], [4.843, 1.665, 13.514], [10.398, 2.338, 14.909], [2.021, 4.273, 21.905], [9.018, 4.267, 21.911], [0.269, 0.131, 21.614], [0.274, 6.856, 23.006], [7.153, 7.976, 19.333], [0.271, 1.296, 17.616], [7.272, 5.382, 21.626], [9.117, 0.129, 18.009], [7.272, 0.133, 21.62], [5.524, 5.713, 23.438], [0.254, 2.853, 21.422], [3.77, 1.603, 23.006], [8.701, 6.691, 19.023], [2.019, 0.463, 23.423], [2.065, 5.178, 15.638], [5.518, 2.901, 23.391], [1.906, 7.127, 18.905], [2.029, 8.156, 23.37], [3.788, 8.105, 21.418], [0.266, 1.605, 23.005], [3.858, 7.048, 17.263], [3.779, 6.858, 23.006], [1.937, 4.077, 19.844], [9.025, 8.154, 23.383], [8.901, 9.238, 19.759], [2.025, 5.716, 23.429], [2.013, 2.903, 23.372], [5.525, 9.518, 21.902], [-0.008, 7.824, 19.14], [9.021, 0.458, 23.431], [3.774, 0.133, 21.612], [5.529, 8.155, 23.381], [7.414, 2.763, 19.347], [3.572, 4.024, 15.754], [5.524, 4.267, 21.914], [5.551, 5.107, 16.158], [3.678, 3.09, 19.355], [4.433, 1.306, 18.661], [5.665, -0.091, 17.644], [5.516, 0.458, 23.429], [2.269, 9.474, 19.816], [7.458, 3.866, 17.68], [7.268, 1.604, 23.013], [5.593, 3.732, 19.813], [9.02, 9.517, 21.904], [1.546, 8.004, 15.222], [9.027, 5.711, 23.435], [3.778, 2.854, 21.425], [10.445, 10.006, 13.837], [3.776, 5.38, 21.621], [9.209, 0.866, 14.25], [6.773, 2.744, 15.07], [5.586, 6.67, 19.045], [9.086, 4.078, 19.692], [9.012, 2.901, 23.389], [7.266, 2.851, 21.428], [2.023, 9.522, 21.898], [7.276, 0.537, 13.735], [0.271, 5.379, 21.62], [3.699, 8.022, 19.146], [0.204, 3.782, 17.524], [0.344, 2.676, 19.318], [9.151, 1.549, 19.548], [7.163, 8.986, 17.606], [2.488, 2.403, 16.1], [1.9, 6.833, 16.655], [5.487, 9.28, 19.691], [0.268, 8.104, 21.42], [7.277, 6.858, 23.013], [9.189, 5.085, 17.755], [7.278, 8.102, 21.423], [9.163, 8.046, 15.252], [3.64, 9.34, 12.562], [8.776, 0.197, 16.033], [8.971, 10.139, 11.468], [1.468, 7.874, 12.191], [3.664, 9.591, 17.723], [2.648, 10.429, 14.73], [7.022, 4.193, 15.98], [2.09, 1.66, 19.388], [8.46, 5.224, 15.837], [4.967, 5.744, 17.676], [9.972, 4.458, 13.408], [5.458, 0.499, 15.75], [-0.004, 6.562, 17.322], [2.953, 0.277, 18.865], [7.652, 5.387, 11.693], [0.745, 2.481, 16.405], [-0.048, 9.122, 17.737]]}, "run_times": ["melt and quench of 2 cells with the learned potential PET-MAD, 64 runs (162 atoms): 1,942 to 4,843 s each on 4 vCPUs (AMD EPYC, Intel Xeon).", "r²SCAN relaxation, 128 runs (162 atoms): 213 to 3,487 s each on 16 vCPUs (AMD EPYC, Intel Xeon).", "HSE06 single point, 4 runs (162 atoms): 489 to 642 s each on 16 vCPUs (AMD EPYC)."]}